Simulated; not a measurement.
{"formula": "CsHg2MnI8", "space_group": "P-1", "property": "Bader charges", "method": {"name": "r²SCAN+U+rVV10 (U = 1.7 eV on Mn), with Bader's analysis of the density", "program": "our DFT code", "known_error": "In our tests on over 100 crystals, our DFT code's and VASP's mean charges of an element differed by 0.01 e in the median, and by about 0.3 e at most, in perchlorates, where our DFT code's match a calculation with all the electrons."}, "notes": ["Sites are numbered by element in the order of the structure's list, and are given only where an element's atoms differ by 0.05 e or more.", "A Bader charge is not an oxidation state: in a salt it's usually smaller, and in an alloy it also counts how the atoms share the space.", "Our own script averages the atoms' charges, and gives any maximum of the density on a bond between two like atoms of a non-metal or metalloid to those atoms.", "Electrons between the atoms, as in an electride, count as an atom's unless the density has a maximum there.", "The values leave out spin–orbit coupling.", "The remaining notes are on the crystal's structure and ground state.", "The crystal's structure is within 0.1 Å of space group C2/m.", "r²SCAN+U+rVV10 can choose the wrong magnetic order, or give one to a crystal that really has none."], "caution": "The crystal's structure or ground state is in some doubt; see the notes after the results.", "values": {"mean_charges_e": {"Cs": 0.85, "Hg": 0.45, "Mn": 1.2, "I": -0.37}, "charges_of_unlike_sites_e": {"I1": -0.41, "I2": -0.29, "I3": -0.41, "I4": -0.35}, "mean_basin_volumes_Å3": {"Cs": 41.6, "Hg": 27.2, "Mn": 12.9, "I": 46.2}}, "structure": {"cell": {"a": 7.239, "b": 7.245, "c": 10.423, "alpha": 80.48, "beta": 80.77, "gamma": 65.95}, "sites": [["Cs", "1a", 0, 0, 0], ["Hg", "2i", 0.3674, 0.3693, 0.2987], ["Mn", "1b", 0, 0, 0.5], ["I", "2i", 0.1996, 0.7037, 0.6998], ["I", "2i", 0.2269, 0.226, 0.5395], ["I", "2i", 0.2971, 0.7991, 0.3006], ["I", "2i", 0.3258, 0.3242, 0.0529]], "relaxed_in": "r²SCAN+U+rVV10 (U = 1.7 eV on Mn)", "starting_structure": "a calculated one from the Alexandria database"}, "ground_state": {"method": "r²SCAN+U+rVV10", "program": "our DFT code", "energy_above_hull_meV_per_atom": 76, "magnetic_order": "ferromagnetic", "kind_of_order_is_decided_in_this_method": false}, "notes_on_the_results": {"notes": ["The basins leave out 2% of the cell, where the density is under 0.001 electrons per bohr³.", "The remaining notes are on the crystal's structure and ground state.", "The magnetic order is undecided, since the lowest states are too close to rank with confidence.", "The ground state's Fermi level lies about 0.3 eV below a gap of about 1.6 eV, with 1 hole between them for every 12 atoms.", "The crystal comes out as a metal with its U, which suits insulators: a U favours moments, and an order of charges or orbitals that would open a gap can be missed."]}, "run_times": {"this_property": ["Our DFT code, r²SCAN+U+rVV10 single point with Bader charges (12 atoms, 224 k-points, spin-polarised): 4.7 min on 16 vCPUs (Intel Xeon)."]}}